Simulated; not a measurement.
{"series": "the O 1s line of O that is bonded to two Al and one Hf at an interface, from that of the amorphous Al₂O₃ there, by the stack", "what_changes": "the stack, and the atom's own place and strain", "about": "These values are gathered from the members' own records, and the series may have further members that aren't given here. A pair of members is compared in the methods that have both. The methods disagree on it if two put it in opposite orders, each by more than any stated margin, and it's otherwise too close to tell if one is within that margin. Signs are counted likewise. A percentage is null where the mean size is within the margin. Agreement between methods doesn't show that they're right.", "quantities": [{"quantity": "its shift, in eV", "methods_and_checks": [{"for": ["O202 in a stack of amorphous HfO₂ on amorphous Al₂O₃, 0.5 Å into the amorphous Al₂O₃ from interface 2"], "about": "XPS binding energies by ΔSCF in VASP 6.6.1, with plane waves to 420 eV and PAW potentials, in the screened hybrid HSE06, the meta-GGA r²SCAN and the GGA PBEsol, each self-consistent. A binding energy is the total energy with one core electron taken from one atom, less the ground state's, with the atoms held. The valence electrons relax about the hole. The hole is spherical and has no spin, and the other core electrons are frozen, so there are no multiplets, spin–orbit splittings, satellites or widths. The structures were relaxed beforehand in our DFT code's HSE06. The runs have the one k-point (¼, ¼, ¼). The electron leaves the cell, and the hole's periodic images are removed by this study's own solution of Komsa and Pasquarello's model, with the layers' calculated optical permittivities. That leaves a lone hole at its nearest interface, with the thick layer on each side going on for ever, and with any layer of under 8.5 Å between them as it is. No layer has free carriers. Each binding energy is calculated as a difference from the same line in a gas, and put on an absolute scale by the measured O 1s at 539.9 eV in H₂O (as given in Huang, J. Chem. Theory Comput., 20, 7990, 2024). A shift uses no measured value. The valence edge of amorphous HfO₂ is its bulk's, at the layer's middle in the clean stack, in each functional's own bands, and a crystal's includes spin–orbit coupling. Its distance from this cell's last filled level is our DFT code's, with r²SCAN's for PBEsol. A measurement from the Fermi level is higher by that level's height over the edge. Against measurements, this study's HSE06 values (r²SCAN's at metals) were off on average by 0.32 eV (28.4%) in 55 shifts of atoms at interfaces or defects (with the right sign in 50 of the 51 of 0.3 eV or more), 0.33 eV (12.1%) in 16 shifts between layers (with the right sign in 16 of the 16 of 0.3 eV or more) and 0.42 eV (42% of a typical shift of 1 eV) in 38 lines counted from another element's or from a metal's Fermi level. Our marks are 25% with nine right signs in ten for each of the first two groups, and 0.5 eV for the third. By those, the first misses. Without GeO₂'s values, whose miss led us to change Ge's PAW file, the first group was 0.29 eV (26.6%) off, and the first misses. 49 more measured values have no calculated one. A measured peak's assignment to a bonding is itself often inferred, and some were measured on another shell, as Ga's and Ge's 3d. Of the shifts in the first two groups, O's 12 were 0.50 eV (32.1%) off. As a test of the frozen core, HSE06's shifts between gas molecules were set against all-electron ΔSCF in PySCF: O 1s was, on average over 15 shifts, 0.02 eV (1%) off. Each value is one atom's, in one small model, and atoms of one bonding differ by a few tenths of an eV in a glass. The core is frozen but for the hole."}, {"for": ["O213 in a stack of orthorhombic HfO₂(100) on amorphous Al₂O₃, 0.6 Å into the amorphous Al₂O₃ from interface 2"], "about": "XPS binding energies by ΔSCF in VASP 6.6.1, with plane waves to 420 eV and PAW potentials, in the screened hybrid HSE06, the meta-GGA r²SCAN and the GGA PBEsol, each self-consistent. A binding energy is the total energy with one core electron taken from one atom, less the ground state's, with the atoms held. The valence electrons relax about the hole. The hole is spherical and has no spin, and the other core electrons are frozen, so there are no multiplets, spin–orbit splittings, satellites or widths. The structures were relaxed beforehand in our DFT code's HSE06. The runs have the one k-point (¼, ¼, ¼). The electron leaves the cell, and the hole's periodic images are removed by this study's own solution of Komsa and Pasquarello's model, with the layers' calculated optical permittivities. That leaves a lone hole at its nearest interface, with the thick layer on each side going on for ever, and with any layer of under 8.5 Å between them as it is. No layer has free carriers. Each binding energy is calculated as a difference from the same line in a gas, and put on an absolute scale by the measured O 1s at 539.9 eV in H₂O (as given in Huang, J. Chem. Theory Comput., 20, 7990, 2024). A shift uses no measured value. The valence edge of orthorhombic HfO₂ is its bulk's, at the layer's middle in the clean stack, in each functional's own bands, and a crystal's includes spin–orbit coupling. Its distance from this cell's last filled level is our DFT code's, with r²SCAN's for PBEsol. A measurement from the Fermi level is higher by that level's height over the edge. Against measurements, this study's HSE06 values (r²SCAN's at metals) were off on average by 0.32 eV (28.4%) in 55 shifts of atoms at interfaces or defects (with the right sign in 50 of the 51 of 0.3 eV or more), 0.33 eV (12.1%) in 16 shifts between layers (with the right sign in 16 of the 16 of 0.3 eV or more) and 0.42 eV (42% of a typical shift of 1 eV) in 38 lines counted from another element's or from a metal's Fermi level. Our marks are 25% with nine right signs in ten for each of the first two groups, and 0.5 eV for the third. By those, the first misses. Without GeO₂'s values, whose miss led us to change Ge's PAW file, the first group was 0.29 eV (26.6%) off, and the first misses. 49 more measured values have no calculated one. A measured peak's assignment to a bonding is itself often inferred, and some were measured on another shell, as Ga's and Ge's 3d. Of the shifts in the first two groups, O's 12 were 0.50 eV (32.1%) off. As a test of the frozen core, HSE06's shifts between gas molecules were set against all-electron ΔSCF in PySCF: O 1s was, on average over 15 shifts, 0.02 eV (1%) off. Each value is one atom's, in one small model, and atoms of one bonding differ by a few tenths of an eV in a glass. The core is frozen but for the hole."}], "members": [{"member": "O202 in a stack of amorphous HfO₂ on amorphous Al₂O₃, 0.5 Å into the amorphous Al₂O₃ from interface 2", "HSE06": 0.13, "r²SCAN": 0.08, "PBEsol": 0.07}, {"member": "O213 in a stack of orthorhombic HfO₂(100) on amorphous Al₂O₃, 0.6 Å into the amorphous Al₂O₃ from interface 2", "HSE06": -0.67, "r²SCAN": -0.7, "PBEsol": -0.67}], "agreement": {"margin": 0.1, "all methods": {"on_each_member's_sign": {"agree": 1, "disagree": 0, "too_close_to_tell": 1}, "on_each_pair's_order": {"agree": 1, "disagree": 0}}, "r²SCAN against HSE06": {"on_each_member's_sign": {"agree": 1, "disagree": 0, "too_close_to_tell": 1}, "on_each_pair's_order": {"agree": 1, "disagree": 0}, "mean_difference": -0.04, "mean_absolute_difference_as_percent_of_the_mean_size": 10.0, "mean_absolute_difference_in_changes_between_members_as_percent_of_their_mean_size": 2.5}, "PBEsol against HSE06": {"on_each_member's_sign": {"agree": 1, "disagree": 0, "too_close_to_tell": 1}, "on_each_pair's_order": {"agree": 1, "disagree": 0}, "mean_difference": -0.03, "mean_absolute_difference_as_percent_of_the_mean_size": 7.5, "mean_absolute_difference_in_changes_between_members_as_percent_of_their_mean_size": 7.5}}}]}